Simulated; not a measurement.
{"formula": "Rb3CrF7", "space_group": "P4/mbm", "property": "electric field gradients and quadrupole couplings", "method": {"name": "r²SCAN+U (U = 1 eV on Cr)", "program": "dft", "known_error": "In our tests on 74 crystals, none a known magnet or with a U, 83 quadrupole couplings lay typically 10% from the measured ones, but small ones can be far off, and in four salts with nearly degenerate d orbitals Fe's Mössbauer splittings were mostly 1.6 to 3 times too large."}, "notes": ["The gradients are for atoms at rest. Vzz is the tensor's principal value of largest size. A coupling is the size of eQVzz/h, for the isotope's tabulated quadrupole moment Q (Stone, IAEA, INDC(NDS)-0833, 2021). A site's number counts its element's sites in the structure's order.", "The gradients are those of the magnetic state, whose order, uneven filling of the orbitals or slight distortion can give a site a gradient or an asymmetry that the structure's symmetry forbids. Where it makes a site's atoms differ, the largest is given. An NQR line leaves out the hyperfine field of that order, which would split it.", "The remaining notes are on the crystal's structure and ground state.", "In our tests on five chlorides and bromides, the gap in r²SCAN with a U was up to 1.5 eV too narrow. We have tested no fluoride, whose gap may be several eV too narrow.", "r²SCAN+U can choose the wrong magnetic order, or give one to a crystal that really has none."], "caution": "The crystal's structure or ground state is in some doubt; see the notes after the results.", "values": {"sites": {"Rb1": {"Vzz_1e21_V_per_m2": -3.05, "asymmetry": 0.0, "Vzz_axis": "along c (towards a neighbouring F)", "isotope": "87Rb", "quadrupole_coupling_size_MHz": 9.86, "highest_NQR_line_MHz": 4.93}, "Rb2": {"Vzz_1e21_V_per_m2": 0.95, "asymmetry": 0.27, "Vzz_axis": "at right angles to c", "isotope": "87Rb", "quadrupole_coupling_size_MHz": 3.05, "highest_NQR_line_MHz": 1.54}, "Cr": {"Vzz_1e21_V_per_m2": -12.4, "asymmetry": 0.09, "isotope": "53Cr", "quadrupole_coupling_size_MHz": 45.0, "highest_NQR_line_MHz": 22.5}, "F1": {"Vzz_1e21_V_per_m2": 0.177, "asymmetry": 0.0}, "F2": {"Vzz_1e21_V_per_m2": 9.6, "asymmetry": 0.04}, "F3": {"Vzz_1e21_V_per_m2": 8.85, "asymmetry": 0.56}}}, "structure": {"cell": {"a": 8.054, "c": 5.835}, "sites": [["Rb", "2a", 0, 0, 0], ["Rb", "4h", 0.1909, 0.6909, 0.5], ["Cr", "2d", 0, 0.5, 0], ["F", "2b", 0, 0, 0.5], ["F", "4g", 0.1632, 0.6632, 0], ["F", "8k", 0.3891, 0.8891, 0.2222]], "relaxed_in": "r²SCAN+U (U = 1 eV on Cr)", "starting_structure": "a measured one from the Crystallography Open Database"}, "ground_state": {"method": "r²SCAN+U", "program": "dft", "energy_above_hull_meV_per_atom": 2, "magnetic_order": "antiferromagnetic", "kind_of_order_is_decided_in_this_method": false}, "notes_on_the_results": {"notes": ["The remaining notes are on the crystal's structure and ground state.", "The magnetic order is undecided, since the lowest states are too close to rank with confidence.", "The electrons with a U may settle in several states, and this is the lowest that a search found in this cell."]}, "run_times": {"this_property": ["r²SCAN+U single point with electric field gradients (22 atoms, 175 k-points, spin-polarised): 30 s on 16 vCPUs (AMD EPYC)."]}}